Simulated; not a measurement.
{"formula": "C17H19IN2O", "space_group": "P-1", "property": "band gap", "method": {"name": "HSE06, without phonons or spin–orbit coupling, but for the values that name the coupling", "program": "dft", "known_error": ""}, "notes": ["HSE06's band edges were sought on its k-mesh, at points where the ground state's bands lie at or near their edges, and where its own levels pointed to a narrower gap. So a place that symmetry doesn't fix is usually taken from those bands, and is only rough.", "The change that spin–orbit coupling makes to the gap is from HSE06 made self-consistent with it.", "Coordinates of k are in the reciprocal axes of the conventional cell."], "values": {"band_gap_eV": 2.99, "gap_type": "indirect, but nearly direct", "valence_top_at": "near k = (0.24, 0.32, 0.28)", "conduction_bottom_at": "zone-boundary point k = (0, 0, 0.5)", "least_direct_gap_eV": 3.02, "least_direct_gap_at": "zone-boundary point k = (0, 0, 0.5)", "band_gap_with_spin_orbit_eV": 2.99, "least_direct_gap_with_spin_orbit_eV": 3.02}, "structure": {"cell": {"a": 9.411, "b": 9.546, "c": 10.085, "alpha": 70.12, "beta": 68.41, "gamma": 67.83}, "sites": [["C", "2i", 0.0406, 0.3214, 0.4271], ["C", "2i", 0.0454, 0.1232, 0.2718], ["C", "2i", 0.059, 0.0087, 0.209], ["C", "2i", 0.075, 0.7098, 0.1378], ["C", "2i", 0.0701, 0.1638, 0.8247], ["C", "2i", 0.0701, 0.0476, 0.7577], ["C", "2i", 0.0832, 0.6275, 0.0419], ["C", "2i", 0.0956, 0.8153, 0.6263], ["C", "2i", 0.1999, 0.6549, 0.2041], ["C", "2i", 0.2107, -0.0108, 0.6553], ["C", "2i", 0.2056, 0.4956, 0.0156], ["C", "2i", 0.222, 0.8797, 0.5886], ["C", "2i", 0.2285, 0.5526, 0.5872], ["C", "2i", 0.3211, 0.5199, 0.1827], ["C", "2i", 0.3248, 0.4334, 0.0912], ["C", "2i", 0.4489, 0.7729, 0.8375], ["C", "2i", 0.4451, 0.2163, 0.9737], ["H", "2i", 0.0178, 0.3779, 0.5135], ["H", "2i", -0.0097, 0.671, 0.9869], ["H", "2i", 0.0855, 0.3956, 0.3213], ["H", "2i", 0.1312, 0.2103, 0.4443], ["H", "2i", 0.1451, 0.1697, 0.239], ["H", "2i", 0.1685, 0.9687, 0.1276], ["H", "2i", 0.1984, 0.7147, 0.2791], ["H", "2i", 0.1809, 0.4744, 0.6895], ["H", "2i", 0.2081, 0.4371, 0.9394], ["H", "2i", 0.2633, 0.4971, 0.4969], ["H", "2i", 0.309, 0.037, 0.6248], ["H", "2i", 0.3344, 0.5671, 0.5944], ["H", "2i", 0.3368, 0.1837, -0.0018], ["H", "2i", 0.3789, 0.8885, 0.8552], ["H", "2i", 0.3676, 0.7027, 0.8694], ["H", "2i", 0.4129, 0.4787, 0.2387], ["H", "2i", 0.4541, 0.8882, 0.025], ["H", "2i", 0.4643, 0.2904, 0.8625], ["H", "2i", 0.4909, 0.2158, 0.2799], ["O", "2i", 0.1963, 0.1557, 0.8437], ["N", "2i", 0.1073, 0.7022, 0.562], ["N", "2i", 0.4352, 0.2945, 0.0786], ["I", "2i", 0.4275, 0.833, 0.4122]], "relaxed_in": "r²SCAN+rVV10", "starting_structure": "a measured one from the Crystallography Open Database"}, "ground_state": {"method": "r²SCAN+rVV10", "program": "dft", "energy_above_hull_meV_per_atom": 206, "band_gap_eV": 2.29, "band_gap_with_spin_orbit_eV": 2.29, "magnetic_order": "none"}, "run_times": {"this_property": ["HSE06 single point with band energies, 2 runs (80 atoms): 29 s (8 k-points, bands at 2 k-points) and 66 s (12 k-points, bands at 7 k-points) on 32 vCPUs (Intel Xeon).", "HSE06+SOC single point with band energies (80 atoms, 8 k-points, bands at 2 k-points): 4.7 min on 32 vCPUs (Intel Xeon).", "Together these used 3.3 vCPU-hours."]}}